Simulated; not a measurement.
{"subject": "Segregation of P in place of Sc to the coincidence interface of Al3Sc(111) with Ru(0001)", "series": ["Guests in place of Sc at the coincidence interface of Al3Sc(111) with Ru(0001), in which the guest changes", "P in place of Sc at the interfaces of Al3Sc (L12), in which the other material or the faces that meet changes"], "method": "Plane-wave PAW r²SCAN, at a cutoff of 450 eV, with no spin–orbit coupling, zero-point energy or entropy. The periodic cell has 124 sites and one guest for every 0.87 nm² of the interface, 10.0 Å from its images. Its size is fixed, and its second interface, whose atoms are held, is 14.1 Å away across the Al3Sc. The learned potential PET-MAD proposed forms at the interface from 36 starts. r²SCAN relaxed 4 of those forms, mostly the likeliest to be lowest. The perfect crystal, in a cell of 108 sites, was searched likewise. Throughout, the perfect crystal included, the guest replaces one Sc atom. It may prefer another sort of site, which isn't compared here. A guest beside a vacancy wasn't tried, and a large one may lie lower there. Nor was it tried on the sites of the Ru or inside that, where it may lie lower. Relaxations ran to 0.015 eV/Å, looser than the program's default, on 4 k-points with a Gaussian smearing of 0.25 eV. Each energy is a single point on 27 k-points, at a smearing of 0.15 eV, with a search for lower electronic states, extrapolated to no smearing. In those the program solves a few k-points and interpolates to the rest, which isn't its default, and the search's trials take a coarser mesh. The other cells' meshes are about as dense. The other methods are such single points on r²SCAN's lowest structures, scaled to their own volume of Al3Sc: PBEsol (360 eV, lengths × 0.9961) and RPBE (360 eV, lengths × 1.0128). Neighbours are an element's atoms up to 1.25 times as far as its nearest. A Bader charge is left out where the program warned that the basins are ill-defined. A segregation energy is a form's energy less that of the guest's lowest form in the perfect crystal, so a negative one means that the interface binds it. Whether the guest would dissolve or precipitate isn't tested.", "known_errors": "In our tests on 6 cases at interfaces, twice the area moved the lowest segregation energy by 0.04 eV on average (8% of the mean size, and at most 0.11 eV), and the change in the work of separation by 0.07 eV on average (8% of the mean size, and at most 0.18 eV). Harder searches on other potentials found a form over 0.05 eV lower, in the bulk or at the interface, in none of 20 random cases, and on the faces in 4 of 20. None of those tests had a compound wire or SiO2. ", "lab_check": "Too few measurements could be compared to pass or fail our segregation energies at interfaces. Against the only one, a loosely measured enthalpy at Al's interface with Al₂O₃, r²SCAN bound the guest too weakly, by 57% of the measured size.", "clean_interface": {"method": "r²SCAN", "surface_cells_of_wire_and_partner": [3, 13], "angle_between_their_shortest_lattice_vectors_deg": 16.1, "wire_strain_percent": 0, "partner_principal_strains_percent": [2.7, 2.7], "wire_thickness_A": 14.1, "partner_thickness_A": 8.5, "wire_atoms_in_a_full_layer": 12, "wire_atoms_added_at_the_interface": 0, "wires_outer_layers": [{"atoms": 12, "spacing_from_the_partners_first_layer_A": 2.17}], "pairs_across_the_interface": {"Al-Ru": {"shortest_A": 2.42, "within_3.2_A": {"pairs_per_nm2": 31.1, "mean_A": 2.71}}, "Sc-Ru": {"shortest_A": 2.45, "within_3.79_A": {"pairs_per_nm2": 15.0, "mean_A": 3.11}}}, "work_of_separation_J_m2": 3.97, "work_of_parting_one_layer_within_the_wire_J_m2": 2.54, "found_by": "learned potentials' searches over translations and the number of the wire's formula units, with the lowest forms relaxed in r²SCAN. The orientation and termination were chosen, and the interface was kept sharp."}, "in_the_perfect_crystal": [{"form": "in place of Sc", "r²SCAN": {"site_without_the_guest": {"neighbours": "12 Al at a mean 2.89 Å", "Voronoi_volume_A3": 17.1}, "guest_off_that_site_A": 1.06, "guest_to_neighbours_A": {"Al": [2.38, 2.38, 2.38, 2.38], "Sc": [2.99]}, "guest_Voronoi_volume_A3": 16.3, "largest_move_of_the_host_A": 0.13, "guest_Bader_charge_e": -2.54}}], "at_the_interface": [{"form": "off its site, 0.6 Å from the plane, with one Sc site left empty 1.6 Å away", "such_places_per_nm2": 1.15, "r²SCAN": {"site_without_the_guest": {"neighbours": "1 Ru at a mean 2.45 Å and 9 Al at a mean 2.91 Å", "Voronoi_volume_A3": 17.4}, "guest_off_that_site_A": 1.56, "guest_to_neighbours_A": {"Ru": [2.23, 2.34, 2.39], "Al": [2.42, 2.48, 2.61, 2.93, 3.0]}, "guest_Voronoi_volume_A3": 14.7, "largest_move_of_the_host_A": 0.87, "guest_Bader_charge_e": -1.18, "segregation_energy_eV": -1.97}}, {"form": "in place of Sc, 1.2 Å from the plane (the tightest site)", "such_places_per_nm2": 1.15, "r²SCAN": {"site_without_the_guest": {"neighbours": "3 Ru at a mean 2.77 Å and 9 Al at a mean 2.87 Å", "Voronoi_volume_A3": 16.4}, "guest_off_that_site_A": 0.57, "guest_to_neighbours_A": {"Ru": [2.32, 2.32, 2.32], "Al": [2.83, 2.84, 2.86, 2.88, 2.88, 2.89, 3.18, 3.19, 3.19]}, "guest_Voronoi_volume_A3": 14.8, "largest_move_of_the_host_A": 0.16, "guest_Bader_charge_e": -0.66, "segregation_energy_eV": -1.77}}, {"form": "in place of Sc, 1.2 Å from the plane", "such_places_per_nm2": 1.15, "r²SCAN": {"site_without_the_guest": {"neighbours": "3 Ru at a mean 2.78 Å and 9 Al at a mean 2.88 Å", "Voronoi_volume_A3": 16.6}, "guest_off_that_site_A": 0.54, "guest_to_neighbours_A": {"Ru": [2.32, 2.32, 2.32], "Al": [2.85, 2.86, 2.87, 2.9, 2.9, 2.91, 3.15, 3.16, 3.16]}, "guest_Voronoi_volume_A3": 15.0, "largest_move_of_the_host_A": 0.15, "guest_Bader_charge_e": -0.64, "segregation_energy_eV": -1.54}}, {"form": "in place of Sc, 2.7 Å from the plane (the roomiest site)", "such_places_per_nm2": 3.46, "r²SCAN": {"site_without_the_guest": {"neighbours": "12 Al at a mean 2.91 Å", "Voronoi_volume_A3": 17.5}, "guest_off_that_site_A": 1.19, "guest_to_neighbours_A": {"Al": [2.4, 2.41, 2.45, 2.48, 2.67], "Sc": [2.77]}, "guest_Voronoi_volume_A3": 16.5, "largest_move_of_the_host_A": 0.3, "guest_Bader_charge_e": -2.45, "segregation_energy_eV": -0.68}}], "lowest_form": {"segregation_energy_eV": {"r²SCAN": -1.97, "PBEsol": -1.85, "RPBE": -1.71}, "agreement": "The methods agree on the sign. In r²SCAN, PBEsol and RPBE the interface binds the guest. They span 0.26 eV, or 13% of the largest."}, "cohesion": {"method": "The cell is parted between its two materials by 13 Å of vacuum, with a dipole correction, and relaxed. The change in the work of separation is the guest's energy on the faces less that in its lowest form at the interface (Rice and Wang's measure), so a positive one strengthens it and a negative one embrittles it. This is ideal brittle parting, with no plasticity, and it matters only as far as the guest gathers there. r²SCAN relaxed 5 forms on the faces, all but one from the potential. The two materials stay joined at the cell's second interface.", "lab_check": "This sort missed its lab check, of the sign of a guest's effect on adhesion. With the guest in the lowest form that counted on either face, r²SCAN (in some cases r²SCAN+rVV10) had the right sign in 12 of 13 cases where it lowers a measured adhesion, and in 6 of 11 where it raises one (3 of 11 before we found values on oxides' faces unsound, and stopped counting them). With the guest kept on the wire's face those were 9 of 13 and 9 of 11. Most of the measurements are loose, and a bare face can be far more reactive than a real one.", "doubts": ["Some of these results are doubtful; see the notes after them."], "with_the_guest_on_the_face_of_the_wire": {"form": "0.8 Å beyond the outermost plane of the face of Al3Sc, with one Sc site left empty 3.7 Å away", "r²SCAN": {"site_without_the_guest": {"neighbours": "9 Al at a mean 2.88 Å"}, "guest_off_that_site_A": 3.69, "guest_to_neighbours_A": {"Al": [2.33, 2.37, 2.37], "Sc": [3.17, 3.25, 3.25]}, "largest_move_of_the_host_A": 0.66, "change_in_work_function_eV": -0.07, "segregation_energy_eV": -2.22}, "change_in_work_of_separation_eV_per_guest": {"r²SCAN": -0.25, "PBEsol": 0.15, "RPBE": -0.06}, "at_this_coverage": {"r²SCAN": {"J_m2": -0.05, "percent_of_the_clean_work": -1.2}}, "agreement": "The methods disagree on the sign. In r²SCAN and RPBE it lowers the work of this parting, which isn't the easiest. In PBEsol it raises the work of this parting, which isn't the easiest. They span 0.40 eV, or 160% of the largest."}, "with_the_guest_on_the_face_of_the_other_material": {"form": "1.5 Å beyond the outermost plane of the face of Ru, with one Sc site left empty on the other face", "r²SCAN": {"site_without_the_guest": {"neighbours": "9 Al at a mean 2.88 Å"}, "guest_to_neighbours_A": {"Ru": [2.28, 2.28, 2.28]}, "largest_move_of_the_host_A": 0.18, "guest_Bader_charge_e": -0.2, "change_in_work_function_eV": 0.14, "segregation_energy_eV": -2.75}, "change_in_work_of_separation_eV_per_guest": {"r²SCAN": -0.78, "PBEsol": -0.62, "RPBE": -0.57}, "at_this_coverage": {"r²SCAN": {"J_m2": -0.14, "percent_of_the_clean_work": -3.6}}, "agreement": "The methods agree on the sign. In r²SCAN, PBEsol and RPBE it lowers the work of separation of the interface. They span 0.21 eV, or 27% of the largest."}, "notes_on_the_results": {"doubts": ["The clean Al3Sc parts more easily within itself, so this isn't where the joint would break, and its own atoms may also gain by staying on the other face."]}}, "structure": {"about": "The lowest form at the interface, relaxed in r²SCAN, in Å, from the guest outwards. The interface is normal to z.", "cell": [[8.669, 5.005, 0.0], [-8.669, 5.005, 0.0], [0.0, 0.0, 22.54]], "atoms": "P 0.00 0.00 0.00; Ru -0.38 -1.58 1.53; Ru -0.94 1.30 1.71; Ru 1.68 0.40 1.65; Al 1.74 1.62 -0.46; Al -2.17 1.14 -0.36; Al -0.10 0.32 -2.58; Al 2.74 -0.94 -0.46; Al -2.53 -1.53 -0.54; Ru -3.05 -0.60 1.65; Ru 2.38 -2.28 1.60; Ru 1.07 3.18 1.64; Ru 0.13 0.07 3.76; Al 1.35 -2.05 -2.88; Al 1.35 -3.50 -0.49; Al -0.05 3.80 -0.46; Al -1.46 -2.13 -2.94; Al -1.26 -3.84 -0.50; Sc 2.85 0.45 -2.96; Sc -3.03 0.37 -2.93; Al -1.52 2.82 -2.86; Al 1.38 2.91 -2.89; Ru -2.43 -3.34 1.57; Ru -3.58 2.06 1.67; Ru -1.88 -1.81 3.68; Ru 0.32 -4.19 1.65; Ru -1.60 3.97 1.63; Ru -2.50 0.89 3.74; Ru 0.81 -2.59 3.70; Ru 4.32 -0.29 1.63; Ru 3.62 2.40 1.63; Al 4.45 1.29 -0.48; Ru 2.81 -0.71 3.73; Ru 2.12 2.01 3.73; Ru -0.52 2.86 3.75; Al -4.75 1.54 -0.44; Al 1.32 -0.47 -5.28; Sc -0.07 -4.65 -2.96; Al -1.57 -0.48 -5.29; Al 4.22 -2.08 -2.94; Sc -0.12 2.01 -5.23; Al -4.35 -2.12 -2.96; Sc -5.59 -1.10 -0.63; Sc 5.67 -1.21 -0.62; Ru -5.67 0.17 1.63; Ru -4.54 -1.05 3.71; Ru -0.30 -1.44 5.78; Ru -0.94 1.32 5.81; Ru 1.70 0.48 5.80; Al -0.11 -2.99 -5.31; Ru 4.78 1.25 3.72; Al 2.77 2.03 -5.31; Al -3.01 2.01 -5.30; Al 5.73 0.40 -2.97; Ru -2.94 -0.66 5.80; Ru -5.16 1.65 3.74; Al -5.88 0.46 -2.94; Ru 2.40 -2.22 5.81; Sc 2.76 -2.97 -5.30; Ru 1.04 3.23 5.78; Ru 5.49 -1.41 3.74; Sc -3.00 -2.99 -5.32; Al 4.21 -0.47 -5.32; Al -4.45 -0.47 -5.32; Ru -2.34 -3.34 5.79; Ru 0.36 -4.09 5.79; Ru -3.59 2.06 5.81; Ru -1.64 4.01 5.81; Ru 3.68 2.40 5.77; Ru 4.36 -0.28 5.81; Sc -0.17 -1.34 -7.67; Al 1.29 1.16 -7.65; Ru 0.14 0.13 7.88; Al -1.61 1.16 -7.66; Ru -5.59 0.11 5.77; Ru -7.19 -0.26 3.73; Al 2.72 -1.33 -7.67; Ru -1.81 -1.82 7.88; Ru -2.43 0.88 7.87; Ru 0.86 -2.54 7.88; Ru 7.44 0.52 3.72; Ru 2.06 2.06 7.82; Al -3.05 -1.32 -7.66; Ru 2.79 -0.69 7.87; Ru -0.45 2.99 7.91; Al -0.17 3.66 -7.67; Al 1.27 -3.85 -7.67; Al -1.60 -3.85 -7.68; Al 4.17 1.16 -7.68; Al 7.11 -0.49 -5.32; Al -4.50 1.16 -7.68; Ru -4.44 -1.12 7.82; Al -7.36 -0.48 -5.32; Ru 4.68 1.25 7.91; Ru -5.05 1.55 7.91; Sc 5.61 -1.35 -7.69; Ru 5.51 -1.41 7.95; Sc -5.94 -1.34 -7.68; Al -0.20 0.28 -10.03; Al 1.25 -0.61 9.98; Al -1.73 -0.49 9.98; Al 1.22 -2.19 -10.03; Sc -0.21 1.82 10.18; Sc 2.70 0.28 -10.05; Al -1.64 -2.19 -10.05; Al -0.34 -3.13 9.98; Al 1.25 2.79 -10.03; Sc -3.08 0.32 -10.05; Ru -7.11 -0.16 7.82; Al -1.66 2.80 -10.06; Al 2.78 1.93 10.12; Al -3.26 1.96 9.99; Al 4.14 -0.50 9.99; Ru 7.49 0.59 7.87; Sc 2.49 -3.07 10.18; Sc -3.09 -2.97 10.18; Al 1.09 4.29 10.12; Sc -0.23 -4.71 -10.05; Al 4.13 -2.20 -10.08; Al -4.69 -0.43 10.12; Al -4.55 -2.17 -10.03; Al 5.58 0.29 -10.07; Al -6.00 0.29 -10.03; Al 6.97 -0.68 9.99"}, "run_times": ["relaxations with the learned potential PET-MAD, which propose the guest's sites, 3 runs (108 to 124 atoms): 86 to 230 s each on 16 vCPUs (AMD EPYC).", "r²SCAN relaxation, 16 runs (108 to 124 atoms): 72 to 1,425 s each on 8 vCPUs (AMD EPYC, AMD EPYC 9755, Intel Xeon).", "r²SCAN single point, with a search for lower electronic states, in the DFT code, 2 runs (108 atoms): 212 to 221 s each on 8 vCPUs (AMD EPYC).", "PBEsol stresses of the perfect crystal, for its lattice, in the DFT code (4 atoms): 5 s on 16 vCPUs (AMD EPYC).", "PBEsol single point, with a search for lower electronic states, in the DFT code, 2 runs (108 atoms): 75 to 127 s each on 8 vCPUs (AMD EPYC).", "RPBE stresses of the perfect crystal, for its lattice, in the DFT code (4 atoms): 5 s on 16 vCPUs (AMD EPYC).", "RPBE single point, with a search for lower electronic states, in the DFT code, 2 runs (108 atoms): 100 to 223 s each on 8 vCPUs (AMD EPYC, Intel Xeon).", "r²SCAN single point, with a search for lower electronic states, in the DFT code, 5 runs (124 atoms): 382 to 1,176 s each on 16 vCPUs (AMD EPYC, Intel Xeon).", "PBEsol single point, with a search for lower electronic states, in the DFT code, 2 runs (124 atoms): 132 to 145 s each on 16 vCPUs (AMD EPYC).", "RPBE single point, with a search for lower electronic states, in the DFT code, 2 runs (124 atoms): 222 to 272 s each on 16 vCPUs (AMD EPYC).", "r²SCAN single point, with a search for lower electronic states, in the DFT code (124 atoms): 45 s on one H200.", "r²SCAN single point, with a search for lower electronic states, in the DFT code, 2 runs (124 atoms): 45 to 46 s each on one H100.", "PBEsol single point, with a search for lower electronic states, in the DFT code, 2 runs (124 atoms): 20 to 21 s each on one H100.", "PBEsol single point, with a search for lower electronic states, in the DFT code (124 atoms): 22 s on one H200.", "RPBE single point, with a search for lower electronic states, in the DFT code, 2 runs (124 atoms): 21 s each on one H100.", "RPBE single point, with a search for lower electronic states, in the DFT code (124 atoms): 21 s on one H200."]}